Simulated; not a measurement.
{"fragment": "Zn(C2H5)2", "formula": "ZnC4H10", "covered_by": "Me-amd*, 4 in the cell, or 2.5 a nm²", "abbreviations": {"Me-amd": "N,N'-dimethylacetamidinate, C4H9N2"}, "face": "Ir(111)", "about": "Part of a network of reactions for the thermal atomic layer deposition of Ir on itself. The slab was cut from the crystal at rev-vdW-DF2's lattice (a = 3.859 Å), and is 11.1 Å thick, with its lowest 67% of atoms held. In rev-vdW-DF2's tests of this slab with Cl, CO and an adatom, a finer k-mesh than the energies' moved an energy of adsorption by up to 0.02 eV (1.0%), a wider cell (where the site was the same) by 0.05 eV (2.3%), and more held layers by 0.06 eV (2.9%), where the percentages are of those energies' mean size.", "method": "Plane-wave PAW DFT in our DFT code. rev-vdW-DF2 made the structures and vibrations, from starts that learned potentials proposed, and r²SCAN+rVV10, optB88-vdW and RPBE are single points on those structures. optB88-vdW is close kin to rev-vdW-DF2, so their agreement shows little. RPBE has no dispersion, so it binds large fragments too weakly, to the slab and to each other. A star marks what is adsorbed. Energies are electronic, with no zero-point energy unless they say so. PET-MAD ran with D3 dispersion. The slab is Ir150, with its lowest 100 atoms held, in a cell of 1.61 nm² by 30 Å, with a dipole correction. Its k-mesh is 2×2 shifted for structures and 3×3 shifted for energies, which are extrapolated from a Gaussian smearing of 0.2 eV. Each energy had a search for lower electronic states. rev-vdW-DF2's also tested for a magnet, and the other methods have spin only where it found one. In a bond or a structure the slab's atoms are marked (s) and the layer's (l), and z is from the slab's highest atom under the layer alone. Atoms count as bonded within 1.22 times the sum of their covalent radii plus 0.1 Å, and hollows of different stacking aren't told apart. Wavenumbers are with the slab held still, so by the reduced mass the stretch of a bond to one of its atoms is too low, by up to about half where that atom is much the lighter. The layer is held still too, so the stretch of a heavy atom's bond to one of its light atoms can be several times too low. The layer's copies are spectators, and whatever the equation names is added to them. Every structure has that same count, which stay whole on the slab but are arranged anew, and its energy is taken against the layer alone, as its own search arranged it, which needn't be the lowest way. What is added can squeeze the spectators into the rest of a small cell, which can cost more than on a wide face at this coverage. Only a metal atom that is added, bare or in a complex, may bond to spectators, and not if one of its ligands is their like. Any other bond to one counts as another species, and so as another step. Whether such a layer would form, or last at a process's temperature, isn't tested here.", "the_layer_alone_in_rev-vdW-DF2": {"copies_by_their_bonds": {"N to 1 Ir (×2)": 4}}, "known_errors": ["Against 9 binding energies of H, O and small molecules on Ru, Rh and Ir, derived from measurements, the mean absolute error was 0.33 eV (29% of the mean size) in rev-vdW-DF2, 0.49 (43%) in r²SCAN+rVV10, 0.33 (29%) in optB88-vdW and 0.29 (25%) in RPBE. In rev-vdW-DF2, all of them were too strong. RPBE's error is mostly that of NH₃ and two alkanes, which it binds too weakly or not at all. In rev-vdW-DF2, 7 differences between them of over 0.2 eV (0.61 on average) were 25% off, and 100% had the right sign. So rev-vdW-DF2 missed our pass mark (0.2 eV and 25%, with differences under 50% off and 85% right in sign). Trends between faces are barely tested. No measured case had a halogen, a precursor or a large ligand, or was on Mo or a compound.", "In all 26 whole reactions that were checked against tabulated enthalpies (of metal halides, carbonyls and RuO₄), all four methods put the way from the gaseous precursor to the film too far uphill, by a mean 1.6 to 1.9 eV a molecule (47% to 57% of the mean size). Their spread doesn't show this error, and how it's shared among the steps is unknown.", "That check is of clean faces. Among spectators only two values were checked, water's binding among O on Ru and CO's barrier to burning among O on Rh (with 0.44 of a layer, against the measured 0.5), and the mean absolute error was 0.18 eV (20% of the mean size) in rev-vdW-DF2, 0.33 (37%) in r²SCAN+rVV10, 0.18 (21%) in optB88-vdW and 0.27 (30%) in RPBE. These are too few for a pass.", "A lower arrangement may exist. A fragment that is no step's reactant has seldom had such a start.", "Of 161 random states and tops on covered faces, a search twice as long from another seed found one lower by over 0.1 eV for 29 (18%), by 1.12 eV at most, and only a higher one for 25. It found one for 1 of the 2 that had none.", "In 14 random cases with no spin in the narrower cells, VASP's r²SCAN+rVV10 gave the saddles' heights over their two ends within 0.008 eV of this program's on average (1.0% of their mean size), and 0.04 eV at worst."], "search": "The learned potential PET-MAD relaxed 56 starts, and then 32 changes to the lowest. The starts brought the free molecule down onto the layer or into a hole in it, or took its poses from the clean face, so a lower form may lie behind a barrier. Some were set aside, as it broke up (4 starts). Another learned potential relaxed the lowest again. DFT relaxed 4 of the proposed structures.", "reaction": "Zn(C2H5)2(g) → Zn(C2H5)2*", "its_energy_eV": {"covered": {"rev-vdW-DF2": -1.14, "r²SCAN+rVV10": -1.55, "optB88-vdW": -1.3, "RPBE": 1.03, "range": "2.58 eV, 206% of their mean size (0.41 eV without RPBE)", "signs": "differ, but only by RPBE's"}, "clean": {"rev-vdW-DF2": -1.87, "r²SCAN+rVV10": -2.52, "optB88-vdW": -1.81, "RPBE": -0.04}}, "rise_from_the_clean_face_eV": {"rev-vdW-DF2": 0.73, "r²SCAN+rVV10": 0.97, "optB88-vdW": 0.51, "RPBE": 1.07, "range": "0.56 eV, 68% of their mean size (0.46 eV without RPBE)", "signs": "agree"}, "entrance": "PET-MAD pressed the molecule through the layer onto the slab and lifted it off in several ways, and DFT relaxed only the highest point of the lowest one or two, with the height of its centre held and springs that keep its bonds from stretching far, which can raise it. A point whose layer then moved by over 0.8 Å is passed over, so the easiest way in may be lower. It lay 6.3 Å from the slab, and at -0.13 eV against the free molecule in rev-vdW-DF2. So no clear barrier over the gas was seen, but the potential may hide one further in. The layer moved by up to 0.3 Å in that relaxation, so a point further in may lie higher.", "in_rev-vdW-DF2": {"bonded": "Zn to 2 Ir", "bonded_on_the_clean_face": "Zn to 3 Ir; C to 1 Ir (×2)", "bonds_to_the_slab_Å": {"Zn1–Ir(s)": [2.55, 2.58]}, "own_bonds_Å": {"Zn1–C2": 2.04, "C2–C5": 1.52, "Zn1–C9": 2.06, "C9–C12": 1.52}, "bader_charge_e": 0.03, "bader_charges_e": {"Zn1": 0.64, "C2": -0.23, "C5": 0.03, "C9": -0.22, "C12": 0.02}, "work_function_eV": {"the_layer_alone": 3.1, "with_it": 3.32}, "wavenumbers_cm-1": "47 53 74 83 95 106 111 131 150 219 223 239 266 419 442 597 631 862 872 899 902 986 991 1069 1079 1195 1200 1342 1344 1399 1401 1425 1429 1438 1441 2856 2870 2902 2906 2923 2939 2965 2977 2994 3049", "to_the_nearest_spectators_Å": ["H3–H(l) 2.22", "H14–H(l) 2.29", "H11–H(l) 2.41"], "structure_Å": "Zn1 0.00 0.00 2.06; C2 -0.75 1.35 3.39; H3 -1.13 2.21 2.83; H4 0.14 1.66 3.96; C5 -1.83 0.76 4.28; H6 -1.50 -0.14 4.82; H7 -2.73 0.49 3.69; H8 -2.17 1.48 5.05; C9 0.82 -1.54 3.17; H10 0.12 -1.56 4.02; H11 0.76 -2.49 2.62; C12 2.23 -1.18 3.59; H13 2.27 -0.20 4.08; H14 2.91 -1.15 2.72; H15 2.65 -1.92 4.31; Ir(s) 0.79 -1.10 -0.10; Ir(s) -0.59 1.29 -0.09; H(l) -0.04 4.15 2.96; H(l) 5.00 -0.32 3.11; H(l) 2.61 -4.01 2.96"}, "notes": ["Some of the clean face's values are from a cell of another width."], "doubts": ["Some of these results are doubtful; see the notes after them."], "notes_on_the_results": {"doubts": ["In rev-vdW-DF2 1 of 4 starts of Zn(C2H5)2* didn't stay as they were. The lowest of those became Zn* + 2 C2H5*, 0.01 eV below the given state, which may be short-lived.", "In rev-vdW-DF2 1 of 4 starts of Zn(C2H5)2* on the clean face didn't stay as they were. The lowest of those became Zn(C2H5)* + C2H5*, 0.65 eV below the given state, which may be short-lived.", "On PET-MAD 100 of 112 starts of Zn(C2H5)2* on the clean face broke up, so it may split as it lands. Its state is only the lowest that stayed whole."]}, "run_times": ["a search for a fragment's layers with the learned potential PET-MAD (270 atoms): 10,262 s on 16 vCPUs (AMD EPYC).", "anneals by molecular dynamics, and relaxations with a learned potential, and not DFT (210 atoms): 48 s on one shared H100.", "relaxations with a learned potential, and not DFT, 2 runs (210 to 225 atoms): 1 to 4 s each on one shared H100.", "rev-vdW-DF2 relaxation of a slab in our DFT code, 8 runs (210 to 225 atoms): 426 to 2,126 s each on 16 vCPUs (AMD EPYC, Intel Xeon).", "rev-vdW-DF2 single point on a slab in our DFT code, with a search for lower electronic states, 4 runs (210 to 225 atoms): 1,086 to 1,800 s each on 32 vCPUs (AMD EPYC, Intel Xeon).", "a search for a fragment's poses with the learned potential PET-MAD (165 atoms): 3,845 s on 16 vCPUs (Intel Xeon).", "a search for a fragment's poses among spectators with the learned potential PET-MAD (225 atoms): 2,913 s on 16 vCPUs (AMD EPYC).", "r²SCAN+rVV10 single point on a slab in our DFT code, with a search for lower electronic states, 4 runs (210 to 225 atoms): 520 to 839 s each on 32 vCPUs (AMD EPYC, Intel Xeon).", "optB88-vdW single point on a slab in our DFT code, with a search for lower electronic states, 4 runs (210 to 225 atoms): 167 to 390 s each on 32 vCPUs (AMD EPYC, Intel Xeon).", "RPBE single point on a slab in our DFT code, with a search for lower electronic states, 4 runs (210 to 225 atoms): 152 to 217 s each on 32 vCPUs (AMD EPYC, Intel Xeon).", "rev-vdW-DF2 single point on a slab in our DFT code, with a search for lower electronic states, 2 runs (210 atoms): 179 to 254 s each on 16 vCPUs (AMD EPYC, Intel Xeon).", "rev-vdW-DF2 force constants of an adsorbate by finite differences in our DFT code, 3 runs (225 atoms): 2,727 to 5,369 s each on 16 vCPUs (Intel Xeon).", "rev-vdW-DF2 relaxation with a molecule's height held in our DFT code, with the learned potential PET-MAD choosing the steps, 2 runs (225 atoms): 699 to 712 s each on 16 vCPUs (Intel Xeon)."]}